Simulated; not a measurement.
{"formula": "BeAlH5", "space_group": "P2_1", "property": "Bader charges", "method": {"name": "r²SCAN, with Bader's analysis of the density", "program": "our DFT code", "known_error": "In our tests on over 100 crystals, our DFT code's and VASP's mean charges of an element differed by 0.01 e in the median, and by about 0.3 e at most, in perchlorates, where our DFT code's match a calculation with all the electrons."}, "notes": ["A Bader charge is not an oxidation state: in a salt it's usually smaller, and in an alloy it also counts how the atoms share the space.", "Our own script averages the atoms' charges, and gives any maximum of the density on a bond between two like atoms of a non-metal or metalloid to those atoms.", "The remaining notes are on the crystal's structure and ground state.", "The gap in r²SCAN is typically 20 to 30% too narrow, by our tests."], "structure": {"cell": {"a": 4.655, "b": 4.276, "c": 6.214, "beta": 92.83}, "sites": [["Be", "2a", 0.0022, 0, 0.1202], ["Al", "2a", 0.2439, 0.7398, 0.5008], ["H", "2a", 0.0545, 0.0466, 0.5897], ["H", "2a", 0.1239, 0.2648, 0.017], ["H", "2a", 0.2383, 0.5844, 0.7555], ["H", "2a", 0.2508, 0.8922, 0.2452], ["H", "2a", 0.4493, 0.435, 0.4198]], "relaxed_in": "r²SCAN", "starting_structure": "a calculated one from the Alexandria database"}, "values": {"mean_charges_e": {"Be": 1.66, "Al": 2.39, "H": -0.81}, "mean_basin_volumes_Å3": {"Be": 2.1, "Al": 4.4, "H": 10.9}}, "ground_state": {"method": "r²SCAN", "program": "our DFT code", "energy_above_hull_meV_per_atom": 13, "magnetic_order": "none"}, "run_times": {"this_property": ["Our DFT code, r²SCAN single point with Bader charges (14 atoms, 288 k-points): 26 s on 4 vCPUs (Intel Xeon)."]}}